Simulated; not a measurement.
{"formula": "Li3LuI6", "space_group": "C2", "property": "refractive index and optical absorption", "method": {"name": "r²SCAN+rVV10 by independent particles, moved to HSE06's gap, without excitons, local fields, phonons or spin–orbit coupling", "program": "dft", "known_error": "In our tests on 54 crystals with direct gaps over 1.2 eV, it missed the refractive index measured below the gap by 3% on average, while Abbe numbers were about a quarter too high, and absorption near the edge was often only half the measured."}, "notes": ["If p, d or f levels of I form a band edge, spin–orbit coupling mixes them, which can brighten a weak or forbidden transition, though not one that parity forbids, and can shrink the spread between polarisations.", "The onsets rest on HSE06's gap, which is too narrow in such halides, and leave out excitons, which lower a real edge and so take back part of that error. In our tests on five, that gap lay from 1.5 eV under the measured edge of absorption to 0.3 above it.", "Coordinates of k are in the reciprocal axes of the conventional cell.", "The remaining notes are on the crystal's structure and ground state.", "The gap of a halide in r²SCAN+rVV10 is typically 25 to 35% too narrow, by our tests.", "With spin–orbit coupling a gap in r²SCAN+rVV10 is usually too narrow, so it needn't be nearer the real one than the gap without."], "caution": "Some of these results are doubtful; see the notes after them.", "values": {"refractive_index_at_long_wavelengths": 2.04, "electronic_permittivity": 4.16, "refractive_index_at_589_nm": 2.1, "refractive_index_at_589_nm_by_polarisation": {"nearly perpendicular to the ab plane": 2.1, "at 9° from a": 2.11, "along b": 2.11}, "birefringence_at_long_wavelengths": 0.013, "birefringence_at_589_nm": 0.016, "abbe_number": 22, "onset_of_direct_absorption_at_1_per_μm_eV": 4.62, "onset_above_band_gap_eV": 0.28, "onset_of_direct_absorption_at_10_per_μm_eV": 4.78, "direct_absorption_at_589_nm_per_μm": 0, "efficiency_of_an_ideal_solar_cell_0.5_μm_thick_by_direct_absorption_percent": 0.0}, "structure": {"cell": {"a": 7.339, "b": 12.68, "c": 7.351, "beta": 109.27}, "sites": [["Li", "2a", 0, 0, 0], ["Li", "2a", 0, 0.3426, 0], ["Li", "2b", 0, 0.5139, 0.5], ["Lu", "2a", 0, 0.67, 0], ["I", "4c", 0.2426, 0.504, 0.2522], ["I", "4c", 0.2482, 0.167, 0.2435], ["I", "4c", 0.2482, 0.8363, 0.2433]], "relaxed_in": "r²SCAN+rVV10", "starting_structure": "a calculated one, made by putting other elements into a structure from the Materials Project or the Crystallography Open Database and relaxing it with the learned potential PET-OMat"}, "ground_state": {"method": "r²SCAN+rVV10", "program": "dft", "energy_above_hull_meV_per_atom": 2, "magnetic_order": "none"}, "notes_on_the_results": {"notes": ["Every transition is moved up by 0.61 eV, which makes the least direct gap 4.40 eV, as in HSE06. The band gap in HSE06 is 4.34 eV, and without phonons nothing is absorbed between the two.", "The transition across r²SCAN+rVV10's least direct gap, at the zone-boundary point k = (0, 1, 0), is weak: its Kane energy 2|p|²/m is 0.13 eV, as a mean over polarisations. The first transition at that point whose mean Kane energy is 1 eV or more lies 1.08 eV higher.", "Some polarisation reaches 1 per μm at 4.49 eV, and at 4.65 eV all of them do, a spread of 0.16 eV. The first polarisation lies at 45° from a and the last at 31° from c, 85° apart.", "Up to 11 eV, the mean ε₂, smoothed by 0.1 eV, has peaks of 5.3 at 5.5 eV and 8.8 at 7.6 eV.", "Spin–orbit coupling, which is left out, narrows the least direct gap by 0.16 eV, and may move the onsets by as much."]}, "run_times": {"this_property": ["HSE06 single point with band energies (10 atoms, 3×3×3 k-mesh, bands at 8 k-points): 18 s on 16 vCPUs (AMD EPYC).", "r²SCAN+rVV10 single point with independent-particle optics (10 atoms, 60 k-points, 30-point k-mesh for the optics, 130 bands, k·p interpolation between the k-points): 2.7 min on 4 vCPUs (Intel Xeon).", "r²SCAN+rVV10 single point with independent-particle optics (10 atoms, 60 k-points, 1 k-point for the optics, 32 empty bands): 83 s on 4 vCPUs (Intel Xeon).", "Together these used 21 vCPU-minutes."]}}